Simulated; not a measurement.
{"material": "amorphous Al₀.₅Sn₀.₅O₁.₀₇N₀.₄₆ on Si", "family": "amorphous insulators on silicon, germanium and other cubic channels", "design": {"channel": "Si", "host": "Al", "guest": "Sn", "share": 0.5, "nitrogen": 0.3}, "what": "one periodic stack of amorphous Al₀.₅Sn₀.₅O₁.₀₇N₀.₄₆ and Si(001), with two interfaces", "formula": "Al27Sn27N29O67Si88", "method": "A stack is periodic, with two abrupt interfaces on Si(001), and has no native oxide, interlayer, hydrogen or fixed charge. The insulator has just enough extra anions to take the electrons of the faces' cut bonds. The insulator was melted and quenched between the faces by the learned potential PET-MAD, with every mass set to 25 u, under restraints that keep the channel whole, its back bonds free of anions, the anions apart and the film unpolarised. Then r²SCAN relaxed it for up to about eight steps at one k-point, with the channel's inner planes held, and lined up the two sides by the potentials at their atoms. The insulator's edges are medians over 6 cells of the glass alone, which PET-MAD quenched and r²SCAN relaxed. They are from PBE0 with 1/ε∞ of exact exchange, in one snapshot of PET-MAD's zero-point and 300 K vibrations. The channel's edges are HSE06's at r²SCAN's lattice, with the valence edge raised as spin–orbit coupling raises r²SCAN's. The code is our DFT code, but for the channel's lattice and spin–orbit shift and the glass's ε∞, which are VASP's.", "check_against_measurements": {"summary": "This method failed its check, against internal photoemission from one group on 12 channels and photoemission from seven groups on silicon. Between channels, a change in the insulator's conduction edge over the channel's valence edge was 0.68 eV off (root mean square), where 0.5 was allowed and predicting no change gives 0.70. A change of insulator was 0.69 eV off for electrons, against 0.64, and 0.87 for holes, against 0.92. Without silica, both were about twice as far off as predicting no change. Against internal photoemission, the conduction edges of insulators other than silica lay 0.5 eV too low on silicon, on average, and 0.5 eV too high on germanium. Barriers for holes were 0.7 eV too high on average, and Al₂O₃'s and HfO₂'s on silicon 0.9 to 2.3 eV too high. Nine of the alloy channels weren't compared, SiGe among them. The channel's gap, which the barrier for electrons subtracts, is unchecked, as are the density, the permittivity and the bonds.", "properties": {}}, "caveats": ["The potential feels no long-range field, and it sets where the ions near the interface end up, and so the interface's dipole. Melting eight pairs again in r²SCAN moved their mean barriers by up to 0.7 eV, and the standard errors leave that out.", "A stack has a gap if r²SCAN gives it over 0.3 eV at its one k-point. The others are averaged in, and the mean is unsound if they are the majority.", "By our own rule, a cell is partly crystallised if its cations' strongest Bragg peak is over half a perfect crystal's. Glassy ones have 0.15 to 0.4 of it, and some lie between.", "The hybrid's gaps of these glasses can miss those of real films by about 2 eV either way. Silica's is 9.9 eV against a measured 8.9 (Afanas'ev and Stesmans, 2000)."], "against_photoemission": "This very pair wasn't compared. In the check's Al₂O₃ on Si, the insulator's conduction edge over the channel's valence edge is 1.37 eV below the median of 4 series of measurements (whose values span 0.6 eV), and the barrier for holes is 1.87 eV above the median of 6 series of measurements (whose values span 1.0 eV). In the check's Al₂Hf₂O₇ on Si, the insulator's conduction edge over the channel's valence edge is 0.76 eV below one group's measured value, and the barrier for holes is 1.77 eV above one group's measured value. In the check's AlLaO₃ on Si, the insulator's conduction edge over the channel's valence edge is within 0.1 eV of one group's measured value, and the barrier for holes is 0.36 eV above what follows from that group's gap of the insulator. Nitrogen moves the valence edge, and this design may miss by another amount.", "this_stack": {"electron_barrier_ev": null, "hole_barrier_ev": null, "r2scan_gap_at_one_k_point_ev": 0.017}, "mean_of_all_stacks": {"electron_barrier_ev": null, "hole_barrier_ev": null, "percent_with_a_gap": 10.0}, "partly_crystallised": false, "strongest_bragg_peak_of_the_cations": 0.188, "mean_atom_of_the_channel_faces": {"bonds_to_insulator_anions": 2.062, "bonds_to_insulator_cations": 0.125, "bonds_along_the_face": 0.0, "share_with_under_four_bonds": 0.0}, "largest_force_left_ev_angstrom": 0.038, "quench_ps": 14.1, "structure_from_learned_potential": {"lattice_angstrom": [[10.88, 0.0, 0.0], [0.0, 10.88, 0.0], [0.0, 0.0, 32.835]], "sites_fractional": [["Si", 0.9704, 0.9857, 0.4189], ["Si", 0.2605, 0.2777, 0.4137], ["Si", 0.0448, 0.5535, 0.4205], ["Si", 0.2472, 0.7599, 0.409], ["Si", 0.4491, 0.9535, 0.414], ["Si", 0.7493, 0.2526, 0.4167], ["Si", 0.4816, 0.4741, 0.4209], ["Si", 0.7611, 0.7748, 0.4137], ["Si", 0.1225, 0.3913, 0.3742], ["Si", 0.3685, 0.1242, 0.3754], ["Si", 0.1152, 0.8853, 0.3721], ["Si", 0.3808, 0.6234, 0.3746], ["Si", 0.6219, 0.3747, 0.3744], ["Si", 0.8665, 0.122, 0.3738], ["Si", 0.6151, 0.8748, 0.3717], ["Si", 0.8805, 0.6313, 0.376], ["Si", 0.9982, 0.2528, 0.3342], ["Si", 0.2474, 0.0033, 0.3317], ["Si", 0.9985, 0.7519, 0.3313], ["Si", 0.2532, 0.5029, 0.3315], ["Si", 0.4991, 0.2468, 0.3329], ["Si", 0.7449, 0.9994, 0.3313], ["Si", 0.4997, 0.7455, 0.3308], ["Si", 0.7524, 0.5017, 0.3341], ["Si", 0.125, 0.125, 0.2899], ["Si", 0.375, 0.375, 0.2899], ["Si", 0.125, 0.625, 0.2899], ["Si", 0.375, 0.875, 0.2899], ["Si", 0.625, 0.125, 0.2899], ["Si", 0.875, 0.375, 0.2899], ["Si", 0.625, 0.625, 0.2899], ["Si", 0.875, 0.875, 0.2899], ["Si", 0.0, 0.0, 0.2485], ["Si", 0.25, 0.25, 0.2485], ["Si", 0.0, 0.5, 0.2485], ["Si", 0.25, 0.75, 0.2485], ["Si", 0.5, 0.0, 0.2485], ["Si", 0.75, 0.25, 0.2485], ["Si", 0.5, 0.5, 0.2485], ["Si", 0.75, 0.75, 0.2485], ["Si", 0.125, 0.375, 0.2071], ["Si", 0.375, 0.125, 0.2071], ["Si", 0.125, 0.875, 0.2071], ["Si", 0.375, 0.625, 0.2071], ["Si", 0.625, 0.375, 0.2071], ["Si", 0.875, 0.125, 0.2071], ["Si", 0.625, 0.875, 0.2071], ["Si", 0.875, 0.625, 0.2071], ["Si", 0.0, 0.25, 0.1657], ["Si", 0.25, 0.0, 0.1657], ["Si", 0.0, 0.75, 0.1657], ["Si", 0.25, 0.5, 0.1657], ["Si", 0.5, 0.25, 0.1657], ["Si", 0.75, 0.0, 0.1657], ["Si", 0.5, 0.75, 0.1657], ["Si", 0.75, 0.5, 0.1657], ["Si", 0.125, 0.125, 0.1243], ["Si", 0.375, 0.375, 0.1243], ["Si", 0.125, 0.625, 0.1243], ["Si", 0.375, 0.875, 0.1243], ["Si", 0.625, 0.125, 0.1243], ["Si", 0.875, 0.375, 0.1243], ["Si", 0.625, 0.625, 0.1243], ["Si", 0.875, 0.875, 0.1243], ["Si", 0.0029, 0.9939, 0.0819], ["Si", 0.2585, 0.2472, 0.0813], ["Si", 0.0062, 0.501, 0.0818], ["Si", 0.2552, 0.747, 0.0826], ["Si", 0.4952, 0.0031, 0.0834], ["Si", 0.7579, 0.2386, 0.0828], ["Si", 0.5033, 0.4947, 0.0812], ["Si", 0.7559, 0.7476, 0.0818], ["Si", 0.1324, 0.3714, 0.0409], ["Si", 0.3866, 0.1269, 0.0365], ["Si", 0.1373, 0.8767, 0.041], ["Si", 0.3806, 0.6246, 0.0401], ["Si", 0.6312, 0.3605, 0.0421], ["Si", 0.8814, 0.1143, 0.0385], ["Si", 0.622, 0.8773, 0.046], ["Si", 0.8892, 0.6336, 0.0379], ["Si", 0.0144, 0.2389, 0.9961], ["Si", 0.2306, 0.0288, 0.9976], ["Si", 0.0477, 0.7395, 0.9939], ["Si", 0.24, 0.5138, 0.9989], ["Si", 0.5445, 0.216, 0.9924], ["Si", 0.7324, 0.9994, 0.0005], ["Si", 0.5182, 0.7482, 0.0006], ["Si", 0.8019, 0.4504, 0.0104], ["Sn", 0.7052, 0.6272, 0.7555], ["Al", 0.6851, 0.9706, 0.6305], ["Sn", 0.8703, 0.937, 0.4951], ["O", 0.2737, 0.9694, 0.952], ["Al", 0.8965, 0.5931, 0.8779], ["N", 0.5294, 0.524, 0.9003], ["O", 0.1506, 0.6595, 0.4297], ["O", 0.9151, 0.3557, 0.0176], ["Sn", 0.2213, 0.4126, 0.8338], ["O", 0.6982, 0.6655, 0.5323], ["Sn", 0.8725, 0.8414, 0.92], ["N", 0.0314, 0.8225, 0.9491], ["Sn", 0.7132, 0.6944, 0.6659], ["O", 0.5281, 0.7242, 0.6696], ["O", 0.5119, 0.6216, 0.7534], ["N", 0.1996, 0.1193, 0.5312], ["O", 0.3249, 0.9637, 0.8225], ["Sn", 0.556, 0.5938, 0.844], ["O", 0.1082, 0.9766, 0.8782], ["Sn", 0.764, 0.8446, 0.8318], ["O", 0.1247, 0.1272, 0.9866], ["O", 0.7285, 0.0024, 0.6807], ["N", 0.5901, 0.4274, 0.5646], ["N", 0.9984, 0.047, 0.4666], ["O", 0.5282, 0.9593, 0.6287], ["Sn", 0.6634, 0.9519, 0.7372], ["N", 0.8643, 0.8749, 0.4347], ["O", 0.8348, 0.3457, 0.5863], ["O", 0.0495, 0.916, 0.7141], ["Al", 0.9042, 0.3942, 0.9276], ["O", 0.4899, 0.8898, 0.7346], ["O", 0.9715, 0.1099, 0.5766], ["O", 0.909, 0.84, 0.7941], ["Al", 0.0962, 0.1678, 0.4901], ["Al", 0.9101, 0.392, 0.4802], ["O", 0.0914, 0.3452, 0.5879], ["N", 0.2081, 0.2256, 0.683], ["O", 0.0336, 0.6698, 0.7608], ["O", 0.4153, 0.4863, 0.6463], ["O", 0.2359, 0.2498, 0.7736], ["Sn", 0.4191, 0.1671, 0.739], ["Sn", 0.6461, 0.0682, 0.9087], ["O", 0.7797, 0.8954, 0.9696], ["Al", 0.6884, 0.169, 0.6794], ["O", 0.2789, 0.8, 0.9006], ["O", 0.4915, 0.1486, 0.8043], ["O", 0.6153, 0.1373, 0.7292], ["Sn", 0.9134, 0.3778, 0.8262], ["O", 0.4403, 0.0076, 0.5305], ["N", 0.3355, 0.8614, 0.436], ["O", 0.0067, 0.5096, 0.4653], ["Sn", 0.9429, 0.7835, 0.5927], ["N", 0.2037, 0.1803, 0.6531], ["O", 0.9875, 0.2812, 0.5106], ["Sn", 0.778, 0.5235, 0.5652], ["O", 0.4826, 0.8173, 0.9585], ["Al", 0.3979, 0.8916, 0.9219], ["O", 0.6848, 0.2059, 0.535], ["N", 0.289, 0.5334, 0.5587], ["Sn", 0.3557, 0.71, 0.5553], ["Al", 0.455, 0.7415, 0.7201], ["Al", 0.4764, 0.9951, 0.8273], ["N", 0.7595, 0.8248, 0.6101], ["Sn", 0.6629, 0.5615, 0.9392], ["N", 0.7462, 0.7805, 0.7233], ["O", 0.3696, 0.3742, 0.4259], ["Al", 0.1042, 0.1807, 0.7959], ["N", 0.2933, 0.5262, 0.7916], ["Sn", 0.4036, 0.3937, 0.9167], ["Sn", 0.1118, 0.5208, 0.5853], ["N", 0.6399, 0.0998, 0.9716], ["O", 0.6008, 0.2956, 0.6536], ["Sn", 0.5953, 0.0748, 0.5027], ["Al", 0.172, 0.9391, 0.8314], ["Al", 0.3627, 0.1543, 0.5382], ["O", 0.3482, 0.3235, 0.8652], ["O", 0.8389, 0.0427, 0.7548], ["O", 0.6674, 0.2058, 0.4564], ["O", 0.6242, 0.9395, 0.8055], ["O", 0.8592, 0.3369, 0.4338], ["Al", 0.6643, 0.8053, 0.5584], ["Al", 0.1539, 0.8964, 0.9197], ["Sn", 0.9733, 0.0692, 0.6368], ["Al", 0.0084, 0.7129, 0.8118], ["N", 0.7168, 0.6582, 0.8195], ["O", 0.7273, 0.1265, 0.6219], ["Al", 0.5973, 0.6512, 0.4875], ["Sn", 0.1873, 0.5989, 0.745], ["O", 0.2208, 0.5652, 0.8762], ["Sn", 0.2, 0.8941, 0.6799], ["Al", 0.1484, 0.3083, 0.7332], ["O", 0.8131, 0.2568, 0.6986], ["Al", 0.156, 0.5544, 0.9272], ["N", 0.2549, 0.8381, 0.5282], ["O", 0.0012, 0.5244, 0.9155], ["O", 0.1867, 0.2302, 0.4523], ["N", 0.5417, 0.501, 0.4681], ["O", 0.5245, 0.7567, 0.5808], ["Sn", 0.621, 0.2664, 0.8191], ["Sn", 0.6036, 0.355, 0.5015], ["Al", 0.44, 0.4754, 0.7669], ["O", 0.1292, 0.4513, 0.7165], ["Sn", 0.4108, 0.42, 0.5861], ["O", 0.1499, 0.5763, 0.6402], ["Sn", 0.6605, 0.2687, 0.5923], ["O", 0.0132, 0.2317, 0.7516], ["O", 0.7818, 0.6714, 0.9113], ["N", 0.7864, 0.2937, 0.7919], ["O", 0.1583, 0.7733, 0.8255], ["Al", 0.3859, 0.8859, 0.4925], ["N", 0.7074, 0.9356, 0.5241], ["N", 0.7748, 0.435, 0.9599], ["N", 0.1466, 0.6275, 0.9792], ["O", 0.6813, 0.7142, 0.4488], ["O", 0.746, 0.5565, 0.6256], ["N", 0.7719, 0.9508, 0.8832], ["O", 0.4643, 0.2266, 0.5014], ["O", 0.9831, 0.2722, 0.9484], ["N", 0.7034, 0.5218, 0.7023], ["Sn", 0.1421, 0.9606, 0.5565], ["Al", 0.472, 0.8139, 0.628], ["Sn", 0.8666, 0.4372, 0.6729], ["O", 0.78, 0.4389, 0.5082], ["O", 0.0812, 0.0219, 0.7944], ["O", 0.9806, 0.8689, 0.5383], ["O", 0.3284, 0.7424, 0.6205], ["O", 0.5408, 0.4363, 0.81], ["N", 0.2683, 0.4498, 0.952], ["Al", 0.298, 0.6142, 0.654], ["N", 0.9524, 0.6092, 0.5709], ["O", 0.4104, 0.2388, 0.5832], ["Al", 0.9718, 0.9471, 0.7585], ["O", 0.9716, 0.5545, 0.8295], ["N", 0.0741, 0.2951, 0.8367], ["Al", 0.5281, 0.4146, 0.6825], ["O", 0.8294, 0.4285, 0.8784], ["O", 0.4873, 0.2726, 0.9512], ["Al", 0.2796, 0.7065, 0.8546], ["O", 0.6173, 0.6399, 0.9904], ["N", 0.0745, 0.9008, 0.617], ["O", 0.4903, 0.9817, 0.8867], ["O", 0.4706, 0.7435, 0.5031], ["Al", 0.9708, 0.2672, 0.5651], ["O", 0.6417, 0.2212, 0.8768], ["N", 0.2962, 0.6924, 0.705], ["O", 0.433, 0.7207, 0.8409], ["N", 0.4508, 0.3605, 0.7279], ["O", 0.5126, 0.9785, 0.4585], ["Al", 0.8494, 0.2041, 0.7478], ["O", 0.9313, 0.7515, 0.8638]]}, "structure_after_r2scan": {"lattice_angstrom": [[10.88, 0.0, 0.0], [0.0, 10.88, 0.0], [0.0, 0.0, 32.835]], "sites_fractional": [["Si", 0.9704, 0.9836, 0.4196], ["Si", 0.2595, 0.2747, 0.4146], ["Si", 0.0434, 0.5509, 0.4204], ["Si", 0.2458, 0.7566, 0.4086], ["Si", 0.4493, 0.9512, 0.4137], ["Si", 0.7472, 0.2502, 0.4167], ["Si", 0.4798, 0.4705, 0.4205], ["Si", 0.7601, 0.7731, 0.4135], ["Si", 0.1215, 0.3887, 0.3745], ["Si", 0.3681, 0.1228, 0.3757], ["Si", 0.1139, 0.885, 0.3722], ["Si", 0.3809, 0.6205, 0.3745], ["Si", 0.6209, 0.3736, 0.3742], ["Si", 0.8669, 0.1204, 0.3741], ["Si", 0.615, 0.8738, 0.3715], ["Si", 0.8798, 0.6292, 0.3759], ["Si", 0.9977, 0.2519, 0.3343], ["Si", 0.2471, 0.0021, 0.3319], ["Si", 0.9979, 0.7509, 0.3317], ["Si", 0.2519, 0.5011, 0.332], ["Si", 0.498, 0.2458, 0.3331], ["Si", 0.7452, 0.9985, 0.3316], ["Si", 0.4988, 0.7445, 0.3311], ["Si", 0.7518, 0.5006, 0.3341], ["Si", 0.125, 0.125, 0.2899], ["Si", 0.375, 0.375, 0.2899], ["Si", 0.125, 0.625, 0.2899], ["Si", 0.375, 0.875, 0.2899], ["Si", 0.625, 0.125, 0.2899], ["Si", 0.875, 0.375, 0.2899], ["Si", 0.625, 0.625, 0.2899], ["Si", 0.875, 0.875, 0.2899], ["Si", 0.0, 0.0, 0.2485], ["Si", 0.25, 0.25, 0.2485], ["Si", 0.0, 0.5, 0.2485], ["Si", 0.25, 0.75, 0.2485], ["Si", 0.5, 0.0, 0.2485], ["Si", 0.75, 0.25, 0.2485], ["Si", 0.5, 0.5, 0.2485], ["Si", 0.75, 0.75, 0.2485], ["Si", 0.125, 0.375, 0.2071], ["Si", 0.375, 0.125, 0.2071], ["Si", 0.125, 0.875, 0.2071], ["Si", 0.375, 0.625, 0.2071], ["Si", 0.625, 0.375, 0.2071], ["Si", 0.875, 0.125, 0.2071], ["Si", 0.625, 0.875, 0.2071], ["Si", 0.875, 0.625, 0.2071], ["Si", 0.0, 0.25, 0.1657], ["Si", 0.25, 0.0, 0.1657], ["Si", 0.0, 0.75, 0.1657], ["Si", 0.25, 0.5, 0.1657], ["Si", 0.5, 0.25, 0.1657], ["Si", 0.75, 0.0, 0.1657], ["Si", 0.5, 0.75, 0.1657], ["Si", 0.75, 0.5, 0.1657], ["Si", 0.125, 0.125, 0.1243], ["Si", 0.375, 0.375, 0.1243], ["Si", 0.125, 0.625, 0.1243], ["Si", 0.375, 0.875, 0.1243], ["Si", 0.625, 0.125, 0.1243], ["Si", 0.875, 0.375, 0.1243], ["Si", 0.625, 0.625, 0.1243], ["Si", 0.875, 0.875, 0.1243], ["Si", 0.0012, 0.9957, 0.0822], ["Si", 0.2572, 0.2482, 0.0818], ["Si", 0.0036, 0.502, 0.082], ["Si", 0.2535, 0.7485, 0.0826], ["Si", 0.4944, 0.0038, 0.0838], ["Si", 0.7553, 0.2406, 0.0828], ["Si", 0.5011, 0.497, 0.0814], ["Si", 0.7538, 0.7489, 0.082], ["Si", 0.1311, 0.3727, 0.0421], ["Si", 0.3837, 0.1274, 0.037], ["Si", 0.1329, 0.8772, 0.0412], ["Si", 0.3769, 0.6257, 0.0398], ["Si", 0.6265, 0.3623, 0.0419], ["Si", 0.8789, 0.1161, 0.0391], ["Si", 0.6204, 0.8792, 0.046], ["Si", 0.8848, 0.634, 0.0379], ["Si", 0.0099, 0.2428, 0.997], ["Si", 0.2252, 0.0319, 0.9993], ["Si", 0.0407, 0.74, 0.995], ["Si", 0.2341, 0.5145, 0.9999], ["Si", 0.5377, 0.2186, 0.9931], ["Si", 0.7301, 0.0031, 0.0013], ["Si", 0.5131, 0.7521, 0.0014], ["Si", 0.7961, 0.4524, 0.0104], ["Sn", 0.691, 0.6211, 0.7557], ["Al", 0.6734, 0.9691, 0.6293], ["Sn", 0.8658, 0.9336, 0.4949], ["O", 0.2674, 0.9744, 0.9531], ["Al", 0.8888, 0.5948, 0.8786], ["N", 0.5197, 0.5265, 0.9022], ["O", 0.1487, 0.6574, 0.4292], ["O", 0.9086, 0.3573, 0.0172], ["Sn", 0.2087, 0.4194, 0.8353], ["O", 0.6948, 0.6629, 0.5323], ["Sn", 0.8667, 0.8441, 0.92], ["N", 0.0243, 0.8226, 0.9497], ["Sn", 0.6957, 0.6944, 0.6648], ["O", 0.5106, 0.7312, 0.6685], ["O", 0.4962, 0.6241, 0.7522], ["N", 0.1964, 0.1149, 0.5327], ["O", 0.3123, 0.972, 0.8242], ["Sn", 0.545, 0.5969, 0.8462], ["O", 0.0954, 0.9798, 0.8802], ["Sn", 0.7478, 0.8466, 0.8328], ["O", 0.1202, 0.1308, 0.9876], ["O", 0.7102, 0.998, 0.6801], ["N", 0.5868, 0.4251, 0.5638], ["N", 0.9975, 0.0431, 0.4678], ["O", 0.5175, 0.9594, 0.6237], ["Sn", 0.6521, 0.9515, 0.7377], ["N", 0.8625, 0.8742, 0.4345], ["O", 0.8278, 0.3426, 0.587], ["O", 0.0415, 0.9192, 0.7155], ["Al", 0.8968, 0.3945, 0.9279], ["O", 0.4777, 0.8938, 0.7344], ["O", 0.96, 0.1064, 0.5757], ["O", 0.8942, 0.8426, 0.7952], ["Al", 0.0943, 0.1652, 0.491], ["Al", 0.9086, 0.3896, 0.4799], ["O", 0.0824, 0.3395, 0.5882], ["N", 0.1893, 0.2363, 0.6813], ["O", 0.0275, 0.6846, 0.7616], ["O", 0.4192, 0.4917, 0.6471], ["O", 0.223, 0.2505, 0.7717], ["Sn", 0.4106, 0.1766, 0.7376], ["Sn", 0.6392, 0.0711, 0.9104], ["O", 0.7746, 0.9012, 0.9689], ["Al", 0.6798, 0.1665, 0.679], ["O", 0.2713, 0.8072, 0.9015], ["O", 0.4782, 0.1542, 0.8032], ["O", 0.6082, 0.1388, 0.7291], ["Sn", 0.9012, 0.3814, 0.8256], ["O", 0.4369, 0.004, 0.5304], ["N", 0.3357, 0.8585, 0.435], ["O", 0.0049, 0.5075, 0.4652], ["Sn", 0.9333, 0.7812, 0.5928], ["N", 0.1783, 0.1895, 0.6515], ["O", 0.9843, 0.2788, 0.5108], ["Sn", 0.7734, 0.5201, 0.565], ["O", 0.4766, 0.821, 0.959], ["Al", 0.3903, 0.8973, 0.9235], ["O", 0.6802, 0.2022, 0.5354], ["N", 0.2851, 0.526, 0.5594], ["Sn", 0.3492, 0.7019, 0.553], ["Al", 0.4419, 0.7462, 0.7201], ["Al", 0.4643, 0.0031, 0.8282], ["N", 0.7488, 0.8226, 0.6096], ["Sn", 0.6563, 0.5641, 0.9402], ["N", 0.7269, 0.7755, 0.7224], ["O", 0.3685, 0.3712, 0.4267], ["Al", 0.0946, 0.1823, 0.796], ["N", 0.2788, 0.5242, 0.7903], ["Sn", 0.3951, 0.3942, 0.9181], ["Sn", 0.1083, 0.5141, 0.587], ["N", 0.6361, 0.1041, 0.9729], ["O", 0.5985, 0.298, 0.6538], ["Sn", 0.5915, 0.0722, 0.5026], ["Al", 0.1601, 0.9437, 0.8337], ["Al", 0.36, 0.1506, 0.5393], ["O", 0.3391, 0.3319, 0.8653], ["O", 0.8265, 0.0406, 0.7545], ["O", 0.664, 0.2038, 0.4565], ["O", 0.6105, 0.9448, 0.8053], ["O", 0.8565, 0.3344, 0.4339], ["Al", 0.6553, 0.8021, 0.5578], ["Al", 0.1459, 0.9015, 0.9217], ["Sn", 0.9656, 0.0629, 0.6351], ["Al", 0.9972, 0.7185, 0.8131], ["N", 0.7004, 0.6634, 0.8197], ["O", 0.7191, 0.1237, 0.6218], ["Al", 0.5965, 0.6477, 0.4867], ["Sn", 0.1736, 0.6018, 0.7449], ["O", 0.2084, 0.5703, 0.8769], ["Sn", 0.1929, 0.8936, 0.6825], ["Al", 0.1289, 0.3108, 0.7335], ["O", 0.8063, 0.253, 0.6978], ["Al", 0.1465, 0.5557, 0.9287], ["N", 0.252, 0.8333, 0.5265], ["O", 0.9928, 0.5255, 0.9158], ["O", 0.186, 0.2277, 0.4534], ["N", 0.5419, 0.4974, 0.4676], ["O", 0.5157, 0.7496, 0.5801], ["Sn", 0.6082, 0.2706, 0.8189], ["Sn", 0.6005, 0.3514, 0.5011], ["Al", 0.4279, 0.4784, 0.7675], ["O", 0.0979, 0.4554, 0.7202], ["Sn", 0.4117, 0.4201, 0.5881], ["O", 0.1559, 0.5559, 0.6422], ["Sn", 0.653, 0.2659, 0.5922], ["O", 0.9987, 0.2284, 0.7522], ["O", 0.7729, 0.6741, 0.9112], ["N", 0.7734, 0.2965, 0.7913], ["O", 0.1475, 0.7787, 0.8272], ["Al", 0.3851, 0.8828, 0.4915], ["N", 0.7025, 0.9325, 0.5241], ["N", 0.7678, 0.4368, 0.9598], ["N", 0.1391, 0.6272, 0.9806], ["O", 0.6812, 0.7117, 0.4488], ["O", 0.734, 0.5569, 0.6245], ["N", 0.7634, 0.9537, 0.8836], ["O", 0.4605, 0.2232, 0.502], ["O", 0.9783, 0.2742, 0.9488], ["N", 0.6798, 0.5199, 0.6998], ["Sn", 0.138, 0.9528, 0.5553], ["Al", 0.4572, 0.8157, 0.6254], ["Sn", 0.8475, 0.4372, 0.6729], ["O", 0.7788, 0.435, 0.5086], ["O", 0.069, 0.0236, 0.796], ["O", 0.9748, 0.8608, 0.5379], ["O", 0.3155, 0.7407, 0.6184], ["O", 0.5293, 0.4413, 0.8107], ["N", 0.2588, 0.4497, 0.9525], ["Al", 0.2977, 0.6154, 0.6541], ["N", 0.9483, 0.6043, 0.5739], ["O", 0.4114, 0.2379, 0.5839], ["Al", 0.9616, 0.9479, 0.7601], ["O", 0.9603, 0.5579, 0.8288], ["N", 0.0633, 0.2999, 0.8356], ["Al", 0.5339, 0.4215, 0.6844], ["O", 0.8217, 0.4303, 0.8784], ["O", 0.4809, 0.2694, 0.9504], ["Al", 0.2672, 0.7126, 0.8568], ["O", 0.6131, 0.6447, 0.9908], ["N", 0.0683, 0.8972, 0.616], ["O", 0.482, 0.9863, 0.8874], ["O", 0.4681, 0.7386, 0.5023], ["Al", 0.9617, 0.2635, 0.5647], ["O", 0.6323, 0.2195, 0.8757], ["N", 0.2811, 0.699, 0.7045], ["O", 0.4176, 0.7184, 0.8403], ["N", 0.4503, 0.3649, 0.7286], ["O", 0.5118, 0.9739, 0.4586], ["Al", 0.8349, 0.2025, 0.748], ["O", 0.9245, 0.7519, 0.8647]]}, "definitions": "The barrier for holes is the channel's valence edge less the insulator's, and that for electrons is the insulator's conduction edge less the channel's. By our own rule, the glass's valence edge passes over one filled level for every 20 anions, which in oxides usually puts it 0.2 to 0.7 eV under the highest, and with nitrogen can put it further. Its conduction edge passes over up to as many empty levels that are spread over fewer than ten atoms.", "notes_on_the_results": {"why_null": "Most of this design's stacks have no gap, so charge can cross their interfaces and pin the line-up. The mean barriers are left null, as are those of each stack with no gap."}, "run_times": ["r²SCAN and HSE06 on the channel's crystal in our DFT code (8 atoms): 26 s on 16 vCPUs (Intel Xeon).", "melt, quench and vibrations of the glass with PET-MAD, 6 runs (121 atoms): 2,800 to 3,407 s each on 4 vCPUs (AMD EPYC).", "r²SCAN relaxation of the glass in our DFT code, 6 runs (121 atoms): 227 to 427 s each on 16 vCPUs (AMD EPYC).", "levels of the glass in our DFT code, once with HSE06 and twice with dielectric-dependent PBE0, 6 runs (121 atoms): 263 to 874 s each on 16 vCPUs (AMD EPYC, Intel Xeon).", "melt and quench of the insulator on the channel with PET-MAD, 10 runs (238 atoms): 907 to 1,417 s each on 16 vCPUs (AMD EPYC).", "r²SCAN relaxation of the stack in our DFT code, 10 runs (238 atoms): 168 to 496 s each on 16 vCPUs (AMD EPYC, Intel Xeon)."]}